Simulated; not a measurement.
{"formula": "Ba2AlNbS6", "space_group": "R-3m", "property": "electric field gradients and quadrupole couplings", "method": {"name": "r²SCAN", "program": "dft", "known_error": "In our tests on 74 crystals, 83 quadrupole couplings of various elements lay typically 10% from the measured ones, and within 25% four times in five, though small ones can be far off."}, "notes": ["The gradients are for atoms at rest. Vzz is the tensor's principal value of largest size. A coupling is the size of eQVzz/h, for the isotope's tabulated quadrupole moment Q (Stone, IAEA, INDC(NDS)-0833, 2021). A site's number counts its element's sites in the structure's order."], "caution": "The crystal's structure or ground state is in some doubt; see the notes after the results.", "structure": {"cell": {"a": 6.845, "c": 34.126}, "sites": [["Ba", "6c", 0, 0, 0.1239], ["Ba", "6c", 0, 0, 0.2922], ["Al", "3a", 0, 0, 0], ["Al", "3b", 0, 0, 0.5], ["Nb", "6c", 0, 0, 0.414], ["S", "18h", 0.1638, 0.8362, 0.0405], ["S", "18h", 0.1635, 0.8365, 0.4583]], "relaxed_in": "r²SCAN", "starting_structure": "a calculated one from the Alexandria database"}, "values": {"sites": {"Ba1": {"Vzz_1e21_V_per_m2": 3.04, "asymmetry": 0.0, "isotope": "137Ba", "quadrupole_coupling_size_MHz": 17.4, "highest_NQR_line_MHz": 8.68}, "Ba2": {"Vzz_1e21_V_per_m2": 1.92, "asymmetry": 0.0, "isotope": "137Ba", "quadrupole_coupling_size_MHz": 10.9, "highest_NQR_line_MHz": 5.47}, "Al1": {"Vzz_1e21_V_per_m2": 0.04, "asymmetry": 0.0, "Vzz_axis": "along c", "isotope": "27Al", "quadrupole_coupling_size_MHz": 0.143, "highest_NQR_line_MHz": 0.043}, "Al2": {"Vzz_1e21_V_per_m2": -0.45, "asymmetry": 0.0, "Vzz_axis": "along c", "isotope": "27Al", "quadrupole_coupling_size_MHz": 1.6, "highest_NQR_line_MHz": 0.48}, "Nb": {"Vzz_1e21_V_per_m2": -0.9, "asymmetry": 0.0, "isotope": "93Nb", "quadrupole_coupling_size_MHz": 6.98, "highest_NQR_line_MHz": 1.16}, "S1": {"Vzz_1e21_V_per_m2": 4.29, "asymmetry": 0.01, "isotope": "33S", "quadrupole_coupling_size_MHz": 7.19, "highest_NQR_line_MHz": 3.6}, "S2": {"Vzz_1e21_V_per_m2": -4.23, "asymmetry": 0.52, "isotope": "33S", "quadrupole_coupling_size_MHz": 7.1, "highest_NQR_line_MHz": 3.7}}}, "ground_state": {"method": "r²SCAN", "program": "dft", "energy_above_hull_meV_per_atom": 87, "magnetic_order": "none"}, "notes_on_the_results": {"notes": ["By Löwdin's projections, Al1's p orbital along the axis of Vzz holds 0.58 electrons, and the two across it 0.58 each on average; Al2's p orbital along the axis of Vzz holds 0.62 electrons, and the two across it 0.58 each on average. These counts move charge from anions to cations, so they compare only between sites with like neighbours, and to about 0.03 electron. In our tests an imbalance of under 0.2 electron followed the gradient poorly.", "The remaining notes are on the crystal's structure and ground state.", "In r²SCAN, a gap as narrow as this crystal's is often half the real one, or less."]}, "run_times": {"this_property": ["r²SCAN single point with electric field gradients (20 atoms, 108 k-points): 18 s on 4 vCPUs (AMD EPYC).", "r²SCAN single point (20 atoms, 108 k-points): 21 s on 4 vCPUs (AMD EPYC).", "Together these used 2.6 vCPU-minutes."]}}